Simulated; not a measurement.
{"formula": "EuCdSn", "space_group": "P6_3mc", "property": "surface energy and work function", "of": {"face": "(0 0 0 1)", "terminations": ["Cd, with Sn at 0.68 Å beneath it as cut", "Eu, with Sn at 1.66 Å beneath it as cut"]}, "method": {"name": "r²SCAN on a slab", "program": "dft", "known_error": "In our r²SCAN tests on four faces of Fe and Ni, work functions were 0.25 to 1.0 eV too low, and Fe's mean surface energy matched measurement; other magnets' are untested."}, "notes": ["The slab was started in the crystal's magnetic order, and no other was tried at the face.", "The surface stress is rough: in our test on one face of a metal, it went from 0.8 to 1.9 N/m with the mesh and the thickness.", "The moments are sizes, for each element's outermost atoms, however deep those lie. Each is within a sphere whose radius is about 0.4 of its atom's shortest bond, so a change in that bond at the face changes the value by that alone.", "The cut breaks 14.2 Eu–Cd (3.26 Å), 14.2 Eu–Sn (3.64 Å), 4.7 Cd–Sn (3.25 Å) and 4.7 Eu–Eu (3.93 Å) bonds per nm², for the two new faces together.", "The slab's two sides differ, so its energy and stress are their means, and any pair of numbers is in the order of the terminations.", "The slab is bare and stoichiometric. A learned potential (PET-OMat) chose its cut and starting positions, from which r²SCAN relaxed it, with its middle held. A reconstruction may have been missed, and no other thickness was tried.", "The values leave out spin–orbit coupling.", "The remaining notes are on the crystal's structure and ground state.", "r²SCAN puts Eu's filled 4f levels too high, which narrows the gap of a compound of divalent Eu or closes it, and its volume can be 5% too small.", "r²SCAN can choose the wrong magnetic order in a metal."], "values": {"mean_surface_energy_J_per_m2": 0.75, "work_function_eV": [4.16, 2.47], "mean_tensile_surface_stress_averaged_over_directions_N_per_m": 0.3, "outer_atoms_move_out_from_slab_middle_A": [{"Cd": -0.38}, {"Eu": -0.02}], "moment_within_spheres_of_topmost_atoms_μB": [{"Eu": 6.83}, {"Eu": 6.98}], "their_moment_within_spheres_in_the_crystal_μB": [{"Eu": 6.89}, {"Eu": 6.89}]}, "structure": {"cell": {"a": 4.94, "c": 7.853}, "sites": [["Eu", "2a", 0, 0, 0], ["Cd", "2b", "1/3", "2/3", 0.2022], ["Sn", "2b", "1/3", "2/3", 0.7889]], "relaxed_in": "r²SCAN", "starting_structure": "a calculated one from the Materials Project", "slab": {"atoms": 12, "thickness_A": 15.7, "surface_cell": {"a": 4.94, "b": 4.94, "gamma": 120.0}}}, "ground_state": {"method": "r²SCAN", "program": "dft", "energy_above_hull_meV_per_atom": 0, "magnetic_order": "ferromagnetic"}, "notes_on_the_results": {"notes": ["The remaining notes are on the crystal's structure and ground state.", "Spin–orbit coupling takes the ground state's density of states at the Fermi level from 0.14 to 0.38 per eV per atom."]}, "run_times": {"this_property": ["The learned potential PET-OMat, first guess at the structure, which DFT may not use (6 atoms): 8 s on 4 vCPUs (AMD EPYC).", "The learned potential PET-OMat, screening and relaxations of candidate slabs, 3 runs (at most 96 atoms): from 32 s (1 face) to 5.7 min (12 faces) on 16 vCPUs, summing to 7.4 min.", "r²SCAN relaxation in a fixed cell, 5 runs (spin-polarised, cell with vacuum): from 31 s (12 atoms, 64 k-points, 4 steps) to 8.3 min (36 atoms, 16 k-points, 7 steps) on 16 vCPUs (AMD EPYC), summing to 14 min.", "r²SCAN single point, 7 runs (spin-polarised): from 27 s (12 atoms, 121 k-points, cell with vacuum) to 6.7 min (36 atoms, 36 k-points, cell with vacuum) on 16 vCPUs (AMD EPYC), summing to 17 min.", "r²SCAN single point, 2 runs (6 atoms, spin-polarised): 47 s (1,089 k-points) and 4.0 min (1,232 k-points) on 4 vCPUs (AMD EPYC).", "Together these used 11 vCPU-hours.", "These runs were for 5 cuts of its faces together."]}}